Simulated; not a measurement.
{"formula": "Na3Ce3US8", "space_group": "R-3m", "property": "relaxed structure and formation energy", "method": {"name": "r²SCAN+rVV10", "program": "dft", "known_error": "On compounds of Pa to Cm in our tests, with or without rVV10, it missed over 50 measured formation enthalpies by 0.07 to 0.08 eV per atom and 147 volumes by 2.2% on average. Its competing phases and elements may have used any of our builds. Put on one zero, their energies agreed within 0.13 meV per atom in nine of ten, but about one magnetic run in fifty ended in another state."}, "notes": ["A learned potential took the relaxation's first steps, and DFT finished it. No distortion of lower symmetry was looked for, except any that an order of spins or orbitals brings, so the crystal may be unstable against one.", "In our tests the cohesive energies of Th to Cm missed by up to 1 eV per atom.", "A label such as S1 counts that element's sites, in the structure's order.", "The formation energy is relative to bcc Na, fcc Ce, α-U and orthorhombic S₈.", "r²SCAN leaves the 4f electron of trivalent Ce at the Fermi level, which can make an insulator a metal. A partly filled 4f shell has several states in r²SCAN, and a calculation can end in one that is up to 0.1 eV per atom above the lowest.", "A partly filled 5f shell has several states in r²SCAN, and a calculation can end in one that is up to 0.1 eV per atom above the lowest, with another gap and another ranking of the magnetic orders.", "The moments on uranium are the spins alone, without the orbital moment, which opposes the spin and is usually as large or larger. The real moments on uranium, and their order, may be quite different, or they may vanish.", "Uranium has no stable isotope, so this crystal is radioactive.", "r²SCAN+rVV10 can choose the wrong magnetic order, or give one to a crystal that really has none.", "The moment on Ce is the spin alone, without the orbital moment, which opposes the spin and is usually larger."], "caution": "Some of these results are doubtful; see the notes after them.", "structure": {"cell": {"a": 8.298, "c": 19.48}, "sites": [["Na", "9d", 0.5, 0, 0.5], ["Ce", "9e", 0.5, 0, 0], ["U", "3a", 0, 0, 0], ["S", "6c", 0, 0, 0.2541], ["S", "18h", 0.1592, 0.8408, 0.0757]], "relaxed_in": "r²SCAN+rVV10", "before_relaxation": {"source": "a calculated one from the Alexandria database", "space_group": "R-3m", "cell": {"a": 8.225, "c": 20.004}, "sites": [["Na", "9d", 0.5, 0, 0.5], ["Ce", "9e", 0.5, 0, 0], ["U", "3a", 0, 0, 0], ["S", "6c", 0, 0, 0.2557], ["S", "18h", 0.1605, 0.8395, 0.0736]]}}, "values": {"formation_energy_eV_per_atom": -1.999, "cohesive_energy_eV_per_atom": 5.14, "band_gap_eV": 0.34, "gap_is_direct": false, "least_direct_gap_eV": 0.35, "density_g_per_cm3": 4.22, "volume_Å3_per_atom": 25.81, "magnetic_order": "ferromagnetic", "kind_of_order_is_decided_in_this_method": false, "net_moment_μB_per_formula_unit": 5.0, "dimensions_of_bonding": 3, "is_polar": false, "nearest_neighbours_Å": {"U–S": 2.72, "Ce–S": 2.85, "Na–S": 2.94}, "neighbours": {"Na": "6 S at 2.94 Å [NaS₆ octahedron, angles 85 to 95°]", "Ce": "6 S (2 at 2.85 and 4 at 2.86 Å) [CeS₆ octahedron, angles 81 to 99°]", "U": "6 S at 2.72 Å [US₆ octahedron, angles 87 to 93°]", "S1": "3 Ce at 2.85 Å and 3 Na at 2.94 Å", "S2": "1 U at 2.72 Å, 2 Ce at 2.86 Å and 2 Na at 2.94 Å"}}, "notes_on_the_results": {"notes": ["Through its 6 S, Na shares edges with 4 Na, 4 Ce and 2 U, and corners with 6 Ce. Through its 6 S, Ce shares edges with 4 Na, 4 Ce and 2 U, and corners with 6 Na. Through its 6 S, U shares edges with 6 Na and 6 Ce.", "No energy above the hull was calculated in this method.", "The magnetic order is undecided, since the lowest states are too close to rank with confidence.", "The band gap is indirect, from the zone-boundary point k = (0, 0.5, 1) to the zone-boundary point k = (0.5, 0, 0.5). Both edges of the gap belong to the majority spin. The least direct gap within one spin lies at a point near k = (0.27, 0.25, 0.07). r²SCAN puts the filled 5f levels of uranium too high and the empty ones too low, so the real gap may be much wider than r²SCAN's. Here k is in the reciprocal axes of the conventional cell.", "The f electrons can settle in several states here, and a plain start needn't reach the lowest. So after a first relaxation and search of the magnetic orders, the DFT code searched for it, on coarse settings and with no symmetry imposed. The r²SCAN+rVV10 structure and order were then found again, starting from that search's orbitals, which have less symmetry than the structure that is given, as the final ones may. A lower state may still exist, as in a larger cell. Each search of the orbitals was also tried with a negligible U, of 10⁻⁶ eV, which can change where it ends. The crystal isn't compared with competing phases, since their orbitals weren't searched in that way. The ground state wasn't run with spin–orbit coupling."]}, "run_times": {"relaxation_and_ground_state": ["The learned potential PET-OMat, first guess at the structure, which DFT may not use (15 atoms): 6 s on 4 vCPUs (AMD EPYC).", "r²SCAN+rVV10 single point, 15 runs: from 63 s (15 atoms, 48 k-points, light settings) to 28 min (30 atoms, 30 k-points, spin-polarised) on 4 vCPUs (Intel Xeon), summing to 1.7 h.", "r²SCAN+rVV10 single point, 18 runs (spin-polarised): from 46 s (15 atoms, 5×5×5 k-mesh, light settings) to 8.0 min (15 atoms, 105 k-points) on 16 vCPUs (Intel Xeon), summing to 51 min.", "r²SCAN+rVV10 relaxation, 10 runs (spin-polarised): from 4.3 min (15 atoms, 5×5×5 k-mesh, 6 steps) to 23 min (30 atoms, 60 k-points, 2 steps) on 16 vCPUs (Intel Xeon), summing to 2.1 h.", "r²SCAN+rVV10 single point (15 atoms, 5×5×5 k-mesh, light settings): 25 s on 4 vCPUs (Intel Xeon).", "r²SCAN+rVV10 relaxation, with its SCF unconverged, 2 runs (15 atoms, spin-polarised): 3.6 min (48 k-points) and 4.3 min (4×4×4 k-mesh) on 16 vCPUs (Intel Xeon).", "r²SCAN+rVV10 search for the lowest filling of the orbitals, 6 runs (spin-polarised, light settings): from 2.8 min (15 atoms, 9 k-points) to 21 min (30 atoms, 4 k-points) on 4 vCPUs (Intel Xeon), summing to 46 min.", "r²SCAN+rVV10 single point with band energies (15 atoms, 120 k-points, bands at 202 k-points, spin-polarised): 6.3 min on 16 vCPUs (Intel Xeon).", "r²SCAN+rVV10 single point with band energies (15 atoms, 120 k-points, bands at 91 k-points, spin-polarised): 17 min on 4 vCPUs (Intel Xeon).", "Together these used 61 vCPU-hours."]}}